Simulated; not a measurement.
{"formula": "ZrNb2Ru3", "space_group": "P4/mmm", "property": "orbital make-up of the electronic states", "method": {"name": "r²SCAN, with Löwdin's projections of the states", "program": "our DFT code", "known_error": "In our tests on 61 crystals, our DFT code and VASP agreed within 0.05 eV on a centre and 1 point on a share nine times in ten, but another choice of orbitals often changes a share by 10 to 60% of itself, and typically moves a centre by 0.1 eV, or by 0.3 for an early metal's d and 0.7 for a metal's p."}, "notes": ["Our DFT code projects the states on free atoms' orbitals, made orthogonal by Löwdin's method, and our own script averages over energy, so counts and shares are approximate.", "A shell's centre is the mean energy of the middle 80% of its filled states, over all its element's atoms, and its marks are the means around their 10% and 90% points. Its count includes its share of the bonds, so a formally empty shell has one too.", "Energies are from the Fermi level, and states are counted down to −12 eV, or −17 for Zr 4d and Nb 4d. A shell may have gaps between its marks, so its centre is a mean and needn't be a level. Weight in a distant band can pull a mark far out, and the centre too.", "Densities of states are of both spins, and are converged to about 5%, except beside narrow peaks and in dips. Those at the Fermi level are averaged over about 0.1 eV, so beside a steep edge they take in its tail.", "The rest of the states lies in shells that aren't named, such as most elements' outer s, or in no orbital, as between the atoms. Most metals' empty p shells aren't projected on, so their neighbours' counts and shares take in part of that weight."], "caution": "The crystal's structure or ground state is in some doubt; see the notes after the results.", "structure": {"cell": {"a": 3.175, "c": 9.707}, "sites": [["Zr", "1a", 0, 0, 0], ["Nb", "2g", 0, 0, 0.3366], ["Ru", "1d", 0.5, 0.5, 0.5], ["Ru", "2h", 0.5, 0.5, 0.1766]], "relaxed_in": "r²SCAN", "starting_structure": "a calculated one from the Alexandria database"}, "values": {"filled_shells": {"Zr 4d": {"electrons_per_atom": 2.9, "centre_eV": -3.2, "lower_mark_eV": -4.9, "upper_mark_eV": -1.1}, "Nb 4d": {"electrons_per_atom": 4.0, "centre_eV": -3.49, "lower_mark_eV": -5.3, "upper_mark_eV": -0.9}, "Ru 4d": {"electrons_per_atom": 7.3, "centre_eV": -3.35, "lower_mark_eV": -5.0, "upper_mark_eV": -1.6}}, "states_at_the_fermi_level_per_eV_per_atom": 0.91, "mean_states_per_eV_per_atom_in_ranges_from_the_fermi_level": {"−1.5 to 0 eV": 0.4, "−0.3 to 0 eV": 0.69, "0 to 0.3 eV": 1.26, "0 to 1.5 eV": 1.51}, "shares_at_the_fermi_level_percent": {"Nb 4d": 42, "Ru 4d": 42, "Zr 4d": 9, "the rest": 7}, "states_at_the_fermi_level_per_eV_per_atom_of_its_element": {"Zr 4d": 0.51, "Nb 4d": 1.15, "Ru 4d": 0.76}}, "ground_state": {"method": "r²SCAN", "program": "our DFT code", "energy_above_hull_meV_per_atom": 72, "magnetic_order": "ferromagnetic"}, "notes_on_the_results": {"notes": ["Within 1.5 eV of the Fermi level the density of states, per eV and atom and averaged over about 0.1 eV, is highest (1.81) at +0.55 eV. Within 1.5 eV of the Fermi level it is lowest (0.28) at −0.65 eV.", "The remaining notes are on the crystal's structure and ground state.", "DFT often gives a metal weak moments that the real one lacks, so this one's may not be real.", "The ground state leaves out spin–orbit coupling, which is strong on Ru, and can change or remove the moments, and with them the order and any gap."]}, "run_times": {"this_property": ["Our DFT code, r²SCAN single point with density of states (6 atoms, 484 k-points, 3,087-point k-mesh for the density of states, spin-polarised): 20 s on 16 vCPUs (AMD EPYC)."]}}